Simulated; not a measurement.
{"formula": "AgBr", "space_group": "Fm-3m", "property": "the elastic constants, and the bulk, shear and Young's moduli", "method": {"name": "small strains, starting from the crystal as relaxed in MS2", "program": "VASP 6.6.1", "run_in": "MS2", "as_run": ["VASP strained the relaxed crystal, in MS2."], "in_general": "The cell is strained slightly along each independent direction, its atoms are relaxed, and the elastic constants are read from the stresses, in the ground state's own method and magnetic order. The moduli are Hill's means for a dense polycrystal at 0 K. They say how a perfect crystal gives at first, and nothing of when it yields or breaks. Our DFT code, VASP or ABINIT gives the forces and stresses, and our own scripts fit the constants to them. Outside our DFT code they also relax the atoms, and they correct VASP's stress for its cutoff."}, "notes": ["VASP strained the relaxed crystal, in MS2."], "structure": {"cell": {"a": 5.756}, "sites": [["Ag", "4a", 0, 0, 0], ["Br", "4b", 0.5, 0.5, 0.5]], "relaxed_in": "MS2", "starting_structure": "a measured one from the Crystallography Open Database"}, "values": {"bulk_modulus_in_GPa": 45, "shear_modulus_in_GPa": 9, "Young's_modulus_in_GPa": 25}, "notes_on_the_results": {"notes": ["Elastic constants in GPa (atoms relaxed under strains of about 1%): C₁₁ = 64.1, C₁₂ = 34.8, C₄₄ = 6.3.", "A polycrystal, by Hill's mean: bulk modulus 44.6 GPa, shear modulus 8.9 GPa, Young's modulus 25.0 GPa, Poisson's ratio 0.41."]}, "run_times": {"this_calculation": ["The learned potential PET-OMat, finite-difference Hessian to precondition DFT's relaxation, 2 runs (2 atoms): 1 s each on 4 vCPUs (AMD EPYC).", "VASP, MS2 relaxation in a fixed cell for the elastic constants, 2 runs (2 atoms, 7×7×7 k-mesh, 1 step): 39 to 43 s each on 4 vCPUs.", "Together these used 5.6 vCPU-minutes."]}}